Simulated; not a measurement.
{"formula": "Sc8RuIr2", "space_group": "C2/m", "property": "plasma frequency and Fermi velocity", "method": {"name": "r²SCAN", "program": "The DFT code and BoltzTraP2 26.3.1", "known_error": "In our tests on 28 metals, its plasma frequencies missed the measured ones by 13% in the median and were mostly too high, most of all in the magnets Fe and FeSn, at 1.7 and 2.6 times the measured."}, "notes": ["BoltzTraP2 interpolated the bands from 5521 irreducible k-points. The sums over the Fermi surface are at 300 K, without spin–orbit coupling. The plasma frequency is Drude's, unscreened. All electrons are taken to have one mean free path λ, which isn't calculated. Correlations that make electrons heavier are left out."], "structure": {"cell": {"a": 15.87, "b": 4.61, "c": 6.404, "beta": 108.51}, "sites": [["Sc", "4i", 0.0992, 0, 0.4524], ["Sc", "4i", 0.1653, 0, 0.956], ["Sc", "4i", 0.3012, 0, 0.7028], ["Sc", "4i", 0.4716, 0, 0.2087], ["Ru", "2a", 0, 0, 0], ["Ir", "4i", 0.3177, 0, 0.3094]], "relaxed_in": "r²SCAN", "starting_structure": "a calculated one from the Alexandria database"}, "values": {"plasma_frequency_eV": 2.1, "rms_fermi_velocity_1e5_m_per_s": 1.82, "resistivity_times_mean_free_path_1e-16_ohm_m2": 22.7, "lowest_plasma_frequency_eV": 1.59, "highest_plasma_frequency_eV": 2.34, "resistivity_times_mean_free_path_along_best_axis_1e-16_ohm_m2": 17.7, "resistivity_times_mean_free_path_along_worst_axis_1e-16_ohm_m2": 36.6}, "ground_state": {"method": "r²SCAN", "program": "dft", "energy_above_hull_meV_per_atom": 41, "magnetic_order": "none"}, "notes_on_the_results": {"notes": ["The plasma frequency is 2.34 eV along b, 2.28 at 4° from c and 1.59 at 4° from the normal to the bc plane, with a root mean square of 2.10. On their own k-mesh, these sums have 1.03 states per eV and atom at the Fermi level.", "The resistivity times λ is 17.7 × 10⁻¹⁶ Ω m² along b, 20.7 at 2° from c and 36.6 at 2° from the normal to the bc plane, with a harmonic mean of 22.7."]}, "run_times": {"this_property": ["r²SCAN single point with band energies, 13 runs (11 atoms, 200 k-points): from 13 s (bands at 104 k-points) to 46 s (bands at 1,380 k-points) on 16 vCPUs (AMD EPYC), summing to 6.6 min.", "BoltzTraP2, band interpolation and Boltzmann transport, 4 runs (11 atoms, 7 bands): from 4 s (104 irreducible k-points) to 19 s (2,093 irreducible k-points) on 4 vCPUs (Intel Xeon), summing to 31 s.", "BoltzTraP2, band interpolation and Boltzmann transport (11 atoms, 7 bands, 5,521 irreducible k-points): 72 s on 32 vCPUs (Intel Xeon).", "Together these used 2.4 vCPU-hours."]}}